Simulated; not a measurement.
{"formula": "Cm3SbO7", "space_group": "Cmcm", "property": "band gap", "method": {"name": "HSE06, without phonons or spin–orbit coupling, but for the values that name the coupling", "program": "dft", "known_error": "We have no test on such magnets, and in our tests on four magnetic dioxides of actinides HSE06 missed the measured gap by 0.3 eV on average."}, "notes": ["That is with the moments along c, and is only an estimate, since a magnet's band edges may be other states in the two methods.", "Coordinates of k are in the reciprocal axes of the conventional cell.", "The remaining notes are on the crystal's structure and ground state.", "Nearly all the compounds of Cm from which the hull is built are copies of like elements' compounds, so a missing competing phase is likelier than usual.", "r²SCAN can choose the wrong magnetic order, or give one to a crystal that really has none."], "structure": {"cell": {"a": 7.61, "b": 10.816, "c": 7.656}, "sites": [["Cm", "4a", 0, 0, 0], ["Cm", "8g", 0.234, 0.2665, 0.25], ["Sb", "4b", 0, 0.5, 0], ["O", "4c", 0, 0.135, 0.25], ["O", "4c", 0, 0.4376, 0.25], ["O", "4c", 0, 0.8701, 0.25], ["O", "16h", 0.1914, 0.3778, 0.5298]], "relaxed_in": "r²SCAN", "starting_structure": "a guess, made by putting other elements into another crystal's structure, with its cell estimated from like compounds, by learned potentials and a fit to DFT's volumes"}, "values": {"band_gap_eV": 3.53, "gap_type": "indirect", "valence_top_at": "zone-boundary point k = (0, 1, 0.5)", "conduction_bottom_at": "Γ", "least_direct_gap_eV": 3.62, "least_direct_gap_at": "Γ", "band_gap_with_spin_orbit_eV": 3.08}, "ground_state": {"method": "r²SCAN", "program": "dft", "energy_above_hull_meV_per_atom": 0, "band_gap_eV": 2.28, "band_gap_with_spin_orbit_eV": 1.83, "magnetic_order": "antiferromagnetic"}, "notes_on_the_results": {"notes": ["The gap with spin–orbit coupling is HSE06's, less the 0.45 eV that the coupling takes from the gap in r²SCAN on this structure.", "The remaining notes are on the crystal's structure and ground state.", "The crystal's relaxation began in space group C222_1 with 22 atoms in the primitive cell, and ended within 0.03 Å of the higher symmetry of space group Cmcm."]}, "run_times": {"this_property": ["HSE06 single point with band energies (22 atoms, 36 k-points, bands at 4 k-points, spin-polarised): 9.0 min on 16 vCPUs (Intel Xeon)."]}}